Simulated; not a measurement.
{"formula": "Ba8IrO2", "space_group": "C2/m", "property": "orbital make-up of the electronic states", "method": {"name": "r²SCAN+rVV10, with Löwdin's projections of the states", "program": "our DFT code", "known_error": "In our tests on 61 crystals, our DFT code and VASP agreed within 0.05 eV on a centre and 1 point on a share nine times in ten, but another choice of orbitals often changes a share by 10 to 60% of itself, and typically moves a centre by 0.1 eV, or by 0.3 for an early metal's d and 0.7 for a metal's p."}, "notes": ["Our DFT code projects the states on free atoms' orbitals, made orthogonal by Löwdin's method, and our own script averages over energy, so counts and shares are approximate.", "A shell's centre is the mean energy of the middle 80% of its filled states, over all its element's atoms, and its marks are the means around their 10% and 90% points. Its count includes its share of the bonds, so a formally empty shell has one too.", "What a shell has below the lowest energy that is counted, as in the 2s bands of N, O and F, is left out, so its count can be short.", "Energies are from the Fermi level, and states are counted down to −12 eV, or −17 for Ba 5p. A shell may have gaps between its marks, so its centre is a mean and needn't be a level. Weight in a distant band can pull a mark far out, and the centre too.", "Densities of states are of both spins, and are converged to about 5%, except beside narrow peaks and in dips. Those at the Fermi level are averaged over about 0.1 eV, so beside a steep edge they take in its tail.", "The rest of the states lies in shells that aren't named, such as most elements' outer s, or in no orbital, as between the atoms. Most metals' empty p shells aren't projected on, so their neighbours' counts and shares take in part of that weight.", "The empty d shell of Ba is projected on for the shares, and not for the counts.", "The d shell of Ba is wide enough to take in part of the neighbours' states, so its weight at the Fermi level can be too high.", "These states are calculated without spin–orbit coupling, which would split Ba 5p and Ir 5d.", "The remaining notes are on the crystal's structure and ground state.", "r²SCAN+rVV10 can give a metal moments that are too large, or that the real one lacks, and can choose the wrong order."], "values": {"filled_shells": {"Ba 5p": {"electrons_per_atom": 5.9, "centre_eV": -14.17, "lower_mark_eV": -14.6, "upper_mark_eV": -13.7}, "Ir 5d": {"electrons_per_atom": 8.9, "centre_eV": -1.96, "lower_mark_eV": -2.2, "upper_mark_eV": -1.7}, "O 2p": {"electrons_per_atom": 5.3, "centre_eV": -3.84, "lower_mark_eV": -3.9, "upper_mark_eV": -3.7}}, "states_at_the_fermi_level_per_eV_per_atom": 0.51, "mean_states_per_eV_per_atom_in_ranges_from_the_fermi_level": {"−1.5 to 0 eV": 0.53, "−0.3 to 0 eV": 0.56, "0 to 0.3 eV": 0.63, "0 to 1.5 eV": 1.15}, "shares_at_the_fermi_level_percent": {"Ba 5d": 73, "O 2p": 2, "Ir 5d": 1, "the rest": 24}, "states_at_the_fermi_level_per_eV_per_atom_of_its_element": {"Ba 5d": 0.51, "Ir 5d": 0.069, "O 2p": 0.059}}, "structure": {"cell": {"a": 14.256, "b": 10.226, "c": 7.285, "beta": 90.82}, "sites": [["Ba", "4i", 0.1667, 0, 0.2915], ["Ba", "4i", 0.3608, 0, 0.7252], ["Ba", "8j", 0.1074, 0.1903, 0.7742], ["Ir", "2a", 0, 0, 0], ["O", "4i", 0.1978, 0, 0.6366]], "relaxed_in": "r²SCAN+rVV10", "starting_structure": "a calculated one from the Alexandria database"}, "ground_state": {"method": "r²SCAN+rVV10", "program": "our DFT code", "energy_above_hull_meV_per_atom": 54, "magnetic_order": "ferromagnetic", "kind_of_order_is_decided_in_this_method": false}, "notes_on_the_results": {"notes": ["Within 1.5 eV of the Fermi level the density of states, per eV and atom and averaged over about 0.1 eV, is highest (1.69) at +1.30 eV. Within 1.5 eV of the Fermi level it is lowest (0.25) at −1.15 eV."]}, "run_times": {"this_property": ["Our DFT code, r²SCAN+rVV10 single point with density of states, 4 runs (11 atoms, 576-point k-mesh for the density of states, spin-polarised): from 5.5 min (392 k-points) to 9.0 min (5×5×5 k-mesh) on 16 vCPUs (AMD EPYC), summing to 29 min.", "Of these, the runs added for the analysis of the shells (methods run: r²SCAN+rVV10) used 3.8 vCPU-hours.", "Of these, the runs added for the analysis of the Fermi level (methods run: r²SCAN+rVV10) used 3.9 vCPU-hours.", "A calculation may also rest on runs that weren't added for it."]}}